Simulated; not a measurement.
{"formula": "Ag6SiO4(SeO4)", "space_group": "I4_1/amd", "property": "point defect", "of": {"defect": "F on O's site", "site": ["O", "16h", 0, 0.0577, 0.8231]}, "method": {"name": "r²SCAN supercell at one k-point, searched from several starting structures in PBEsol, corrected for its size, and set against HSE06's band edges", "program": "VASP 6.6.1, with our DFT code for the band edges and the permittivity, and pydefect 0.10.1 for the correction", "known_error": "Twenty donors' levels were 0.15 eV from measured ones on average, but the seven deeper than 0.1 eV were 0.4 off and the worst 1.4; formation energies were 0.5 eV off for Schottky and Frenkel pairs, nearly all in halides, and a like calculation of neutral oxygen vacancies was 0.8 eV off; those tests had no host whose gap r²SCAN closes."}, "notes": ["The remaining notes are on the crystal's structure and ground state.", "r²SCAN puts Cu's and Ag's filled d levels too high, so such a compound's gap is typically 0.8 to 1.5 eV too narrow, and can close."], "caution": "Some of these results are doubtful; see the notes after them.", "structure": {"origin_choice": 2, "cell": {"a": 7.024, "c": 18.122}, "sites": [["Ag", "8e", 0, 0.25, 0.111], ["Ag", "16f", 0.2022, 0, 0], ["Si", "4a", 0, 0.75, 0.125], ["Se", "4b", 0, 0.25, 0.375], ["O", "16h", 0, 0.057, 0.4268], ["O", "16h", 0, 0.0577, 0.8231]], "relaxed_in": "r²SCAN", "starting_structure": "a guess, made by putting other elements into another crystal's structure, and relaxing or resizing it with learned potentials"}, "values": {"host_band_gap_eV": 0.81, "stable_charges": [1, 0], "further_charges_may_be_stable": true, "transition_levels": [{"charges": "+1/0", "above_valence_band_eV": null, "below_conduction_band_eV": null}], "formation_energy_with_fermi_level_at_valence_band_top_eV": {"+1": 0.52, "0": null}, "formation_energy_with_fermi_level_in_mid_gap_eV": 0.93, "growth_for_these_energies": {"chemical_potentials_from_elements_at_0_K_eV": {"F": -2.51, "O": -0.47}, "in_equilibrium_with": ["solid Ag₂F from the Materials Project", "solid Ag₃O from the Materials Project", "solid SiO₂ from the Materials Project", "solid Ag₂SeO₃ from the Materials Project"]}}, "ground_state": {"method": "r²SCAN", "program": "our DFT code", "energy_above_hull_meV_per_atom": 0, "magnetic_order": "none"}, "notes_on_the_results": {"notes": ["Charges from +1 to −1 were calculated, in a supercell of 64 atoms whose images lie 9.9 Å apart. There, at one mean-value k-point, away from Γ, VASP relaxed ten defect structures with PBEsol, and then, with r²SCAN, the best at each charge that the defect held. A relaxation stops, often at its first step in the second functional, once it is predicted to gain under 4 meV more in the first or 8 meV in the second, and that gain is counted. One that runs out of steps may have up to 50 meV left. The size correction (after Kumagai and Oba) uses a static permittivity of 8.2 to 9.0 by axis, from our DFT code's perturbation theory with r²SCAN. That functional gives this crystal next to no gap, so the permittivity is a rough one, from a coarse k-mesh that avoids the points of high symmetry. Of two sites it is on the one that is lowest at a charge of +1, by 0.60 eV in PBEsol. Its other charges were started only there, and on another site its levels may differ.", "Aligned by the mean electrostatic potential, HSE06's valence-band top lies 0.68 eV below r²SCAN's, and its conduction-band bottom 0.12 eV above r²SCAN's, whose gap is 0.01 eV with the supercell's settings. Since its bands meet or nearly do, r²SCAN's edges needn't be the same states as HSE06's, so whatever rests on them is rough. Unless it is said below, a deep level stays put while those edges move, so its depth changes by that edge's shift.", "The level (+1/0) isn't settled: at a charge of 0, not every starting structure settled in the search for a distortion that traps its electron. It isn't known whether the defect can turn negative.", "At a charge of +1, it has 1 Si at 1.66 Å, where O had 1 Si at 1.65 Å and 2 Ag at 2.20 Å (of which 2 Ag are now 2.52 Å away).", "By these energies the crystal can't form from O₂ at 1000 K and 1 bar (−1.10 eV for O), so the growth that needs the least of that gas is taken, whether or not it is the best.", "These further numbers aren't settled. With a calculated band mass of 0.88 free-electron masses, a hydrogen-like model would bind the electron at a charge of 0 by roughly 0.16 eV.", "These numbers aren't settled, and are only for information. With the Fermi level at the valence-band top, the formation energy came out at 1.17 eV or less at a charge of 0. A bound isn't a run's energy, but that of the next charge with a weakly bound carrier added.", "With so narrow a gap in r²SCAN the bands are far from parabolic, so the band mass is rough, and so is a shallow level's depth. Only the nearest neighbours are listed, so longer bonds may be left out."]}, "run_times": {"this_property": ["Our DFT code, r²SCAN single point (32 atoms, 32 k-points): 19 s on 4 vCPUs (AMD EPYC).", "Our DFT code, HSE06 single point, 2 runs (32 atoms, 32 k-points): 2.8 to 3.0 min each on 16 vCPUs (AMD EPYC).", "Our DFT code, HSE06 single point with band energies (32 atoms, 32 k-points, bands at 3 k-points): 2.7 min on 32 vCPUs (AMD EPYC).", "Our DFT code, r²SCAN single point with band energies (32 atoms, 75 k-points, bands at 4 k-points): 11 s on 16 vCPUs (AMD EPYC).", "Our DFT code, r²SCAN DFPT permittivity and Born charges with their ground state (32 atoms, 3×3×3 k-mesh): 12 min on 16 vCPUs (AMD EPYC).", "Our DFT code, r²SCAN DFPT Γ-point phonons with their ground state (32 atoms, 3×3×3 k-mesh): 43 min on 16 vCPUs (AMD EPYC).", "pydefect, finite-size charge corrections, 10 runs: 2 to 3 s each on 4 vCPUs (AMD EPYC), summing to 21 s.", "Its runs, timed or not, include those on the perfect crystal, and any on an element, but not those behind its hull of competing phases."]}}